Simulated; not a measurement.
{"formula": "Ca2InN", "space_group": "Cmcm", "property": "surface energy and work function", "of": {"face": "(0 2 1)", "termination": "half a plane of Ca, with N at 0.70 Å beneath it as cut"}, "method": {"name": "r²SCAN on a slab", "program": "dft", "known_error": "In our r²SCAN tests, work functions were 0.2 eV too low on average and up to 0.7 (37 faces of 16 crystals), and five elements' mean surface energies within 21% of measurement; compounds' are untested."}, "notes": ["The surface stress is rough: in our test on one face of a metal, it went from 0.8 to 1.9 N/m with the mesh and the thickness.", "The cut leaves half of one plane on each side, and a face that ends in a whole plane can have very different values.", "The cut breaks 20.3 Ca–In (3.48 to 3.68 Å), 5.1 Ca–N (2.52 Å) and 2.5 In–In (2.93 Å) bonds per nm², for the two new faces together.", "The slab is bare and stoichiometric. A learned potential (PET-OMat) chose its cut and starting positions, from which r²SCAN relaxed it. A reconstruction may have been missed, and no other thickness was tried."], "values": {"surface_energy_J_per_m2": 0.79, "work_function_eV": 2.59, "tensile_surface_stress_averaged_over_directions_N_per_m": 0.7, "outer_atoms_move_out_from_slab_middle_A": {"Ca": -0.08}}, "structure": {"cell": {"a": 3.484, "b": 20.298, "c": 4.972}, "sites": [["Ca", "4c", 0, 0.1217, 0.25], ["Ca", "4c", 0, 0.281, 0.25], ["In", "4c", 0, 0.4617, 0.25], ["N", "4c", 0, 0.6995, 0.25]], "relaxed_in": "r²SCAN", "starting_structure": "a measured one from the Crystallography Open Database", "slab": {"atoms": 24, "thickness_A": 13.4, "surface_cell": {"a": 3.48, "b": 11.43, "gamma": 98.8}}}, "ground_state": {"method": "r²SCAN", "program": "dft", "energy_above_hull_meV_per_atom": 0, "magnetic_order": "none"}, "notes_on_the_results": {"notes": ["Another cut of this face gives 0.81 J/m²."]}, "run_times": {"this_property": ["The learned potential PET-OMat, first guess at the structure, which DFT may not use (8 atoms): 12 s on 4 vCPUs (Intel Xeon).", "The learned potential PET-OMat, screening and relaxations of candidate slabs, 4 runs (at most 112 atoms): from 33 s (1 face) to 3.3 min (14 faces) on 16 vCPUs (AMD EPYC), summing to 5.1 min.", "r²SCAN relaxation in a fixed cell, 5 runs (cell with vacuum): from 21 s (16 atoms, 88 k-points, 4 steps) to 74 s (32 atoms, 44 k-points, 5 steps) on 16 vCPUs (AMD EPYC), summing to 3.9 min.", "r²SCAN single point, 9 runs: from 19 s (8 atoms, 1,344 k-points) to 89 s (32 atoms, 96 k-points, cell with vacuum) on 16 vCPUs (AMD EPYC), summing to 5.9 min.", "Together these used 4.0 vCPU-hours.", "These runs were for 5 cuts of its faces together."]}}